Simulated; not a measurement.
{"formula": "BaMg2AuIn", "space_group": "I4mm", "property": "orbital make-up of the electronic states", "method": {"name": "r²SCAN, with Löwdin's projections of the states", "program": "our DFT code", "known_error": "In our tests on 61 crystals, our DFT code and VASP agreed within 0.05 eV on a centre and 1 point on a share nine times in ten, but another choice of orbitals often changes a share by 10 to 60% of itself, and typically moves a centre by 0.1 eV, or by 0.3 for an early metal's d and 0.7 for a metal's p."}, "notes": ["Our DFT code projects the states on free atoms' orbitals, made orthogonal by Löwdin's method, and our own script averages over energy, so counts and shares are approximate.", "A shell's centre is the mean energy of the middle 80% of its filled states, over all its element's atoms, and its marks are the means around their 10% and 90% points. Its count includes its share of the bonds, so a formally empty shell has one too.", "Energies are from the Fermi level, and states are counted down to −12 eV, or −17 for Ba 5p, In 5s and In 5p. A shell may have gaps between its marks, so its centre is a mean and needn't be a level. Weight in a distant band can pull a mark far out, and the centre too.", "Densities of states are of both spins, and are converged to about 5%, except beside narrow peaks and in dips. Those at the Fermi level are averaged over about 0.1 eV, so beside a steep edge they take in its tail.", "The rest of the states lies in shells that aren't named, such as most elements' outer s, or in no orbital, as between the atoms. Most metals' empty p shells aren't projected on, so their neighbours' counts and shares take in part of that weight.", "The empty d shell of Ba is projected on for the shares, and not for the counts.", "The d shell of Ba is wide enough to take in part of the neighbours' states, so its weight at the Fermi level can be too high.", "These states are calculated without spin–orbit coupling, which would split Au 5d, Ba 5p and In 5p."], "values": {"filled_shells": {"Ba 5p": {"electrons_per_atom": 6.0, "centre_eV": -13.77, "lower_mark_eV": -13.9, "upper_mark_eV": -13.7}, "Au 5d": {"electrons_per_atom": 9.8, "centre_eV": -4.67, "lower_mark_eV": -5.0, "upper_mark_eV": -4.3}, "In 5s": {"electrons_per_atom": 1.7, "centre_eV": -5.36, "lower_mark_eV": -6.8, "upper_mark_eV": -2.0}, "In 5p": {"electrons_per_atom": 3.3, "centre_eV": -1.56, "lower_mark_eV": -4.7, "upper_mark_eV": -0.2}}, "states_at_the_fermi_level_per_eV_per_atom": 0.72, "mean_states_per_eV_per_atom_in_ranges_from_the_fermi_level": {"−1.5 to 0 eV": 0.48, "−0.3 to 0 eV": 0.75, "0 to 0.3 eV": 0.74, "0 to 1.5 eV": 0.45}, "shares_at_the_fermi_level_percent": {"In 5p": 39, "Ba 5d": 28, "Au 5d": 2, "In 5s": 1, "the rest": 30}, "states_at_the_fermi_level_per_eV_per_atom_of_its_element": {"Ba 5d": 1.01, "Au 5d": 0.061, "In 5s": 0.049, "In 5p": 1.42}}, "structure": {"cell": {"a": 4.7, "c": 12.497}, "sites": [["Ba", "2a", 0, 0, 0], ["Mg", "4b", 0, 0.5, 0.2393], ["Au", "2a", 0, 0, 0.6173], ["In", "2a", 0, 0, 0.3872]], "relaxed_in": "r²SCAN", "starting_structure": "a calculated one from the Open Quantum Materials Database"}, "ground_state": {"method": "r²SCAN", "program": "our DFT code", "energy_above_hull_meV_per_atom": 65, "magnetic_order": "none"}, "notes_on_the_results": {"notes": ["Within 1.5 eV of the Fermi level the density of states, per eV and atom and averaged over about 0.1 eV, is highest (0.78) at +0.10 eV. It stays above half of that from −0.58 to +0.62 eV. Within 1.5 eV of the Fermi level it is lowest (0.27) at +1.40 eV."]}, "run_times": {"this_property": ["Our DFT code, r²SCAN single point with density of states, 2 runs (5 atoms, 8×8×8 k-mesh, 15×15×15 k-mesh for the density of states): 54 to 66 s each on 4 vCPUs (AMD EPYC).", "Of these, the runs added for the analysis of the shells (methods run: r²SCAN) used 4.4 vCPU-minutes.", "Of these, the runs added for the analysis of the Fermi level (methods run: r²SCAN) used 3.6 vCPU-minutes.", "A calculation may also rest on runs that weren't added for it."]}}